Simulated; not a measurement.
{"fragment": "Hf(HCl)N", "formula": "HfHNCl", "face": "HfN(100)", "about": "Part of a network of reactions for the thermal atomic layer deposition of HfN on itself. The slab was cut from the crystal at rev-vdW-DF2's lattice (a = 4.529 Å), and is 6.9 Å thick, with its lowest 50% of atoms held and Hf and N outermost. In rev-vdW-DF2 it had the lowest surface energy of 6 endings with the film's own formula, of 6 low-index faces that aren't polar, each in its smallest cell. In rev-vdW-DF2's tests of this slab with Cl, CO and an adatom, a finer k-mesh than the energies' moved an energy of adsorption by up to 0.02 eV (1.1%), a wider cell (where the site was the same) by 0.01 eV (0.6%), and more held layers by 0.07 eV (3.0%), where the percentages are of those energies' mean size. Its low work function can bring the program's warning of density in the vacuum, but 7.5 Å more vacuum moved the energies of NH₃, NH₂ and Br by at most 0.001 eV (0.1% of their binding). Vibrations are taken on a rigid slab, so by the reduced mass the stretch of a bond to one of its N, other than H's, can be a quarter or more too low.", "method": "Plane-wave PAW DFT. rev-vdW-DF2 made the structures and vibrations, from starts that learned potentials proposed, and r²SCAN+rVV10, optB88-vdW and RPBE are single points on those structures. optB88-vdW is close kin to rev-vdW-DF2, so their agreement shows little, and RPBE has no dispersion, so it binds large fragments too weakly. A star marks what is adsorbed. Each fragment is alone in its cell on a clean face, where a film that grows is crowded and rough. Energies are electronic, with no zero-point energy unless they say so. The slab is Hf40N40, with its lowest 40 atoms held, in a cell of 1.03 nm² by 25 Å, with a dipole correction. Its k-mesh is 2×2 shifted for structures and 3×3 for energies, which are extrapolated from a Gaussian smearing of 0.2 eV. Each energy had a search for lower electronic states. rev-vdW-DF2's also tested for a magnet, and the other methods have spin only where it found one. Free molecules and solids were relaxed in rev-vdW-DF2 too, in cells and meshes of their own, and each method has one cutoff for them and the slab. Atoms count as bonded within 1.22 times the sum of their covalent radii plus 0.1 Å, and hollows of different stacking aren't told apart. Wavenumbers are with the slab held still, so by the reduced mass the stretch of a bond to one of its atoms is too low, by up to about half where that atom is much the lighter.", "search": "The learned potential PET-MAD relaxed 112 starts, which were made by docking it at random sites. It then tried 64 changes to the lowest. Another learned potential relaxed 144 more starts. DFT relaxed 4 of the proposed structures.", "known_errors": ["Against 9 binding energies of H, O and small molecules on Ru, Rh and Ir, derived from measurements, the mean absolute error was 0.33 eV (29% of the mean size) in rev-vdW-DF2, 0.49 (43%) in r²SCAN+rVV10, 0.33 (29%) in optB88-vdW and 0.29 (25%) in RPBE. In rev-vdW-DF2, all of them were too strong. RPBE's error is mostly that of NH₃ and two alkanes, which it binds too weakly or not at all. In rev-vdW-DF2, 7 differences between them of over 0.2 eV (0.61 on average) were 25% off, and 100% had the right sign. So rev-vdW-DF2 missed our pass mark (0.2 eV and 25%, with differences under 50% off and 85% right in sign). Trends between faces are barely tested. No measured case had a halogen, a precursor or a large ligand, or was on Mo or a compound.", "In all 26 whole reactions that were checked against tabulated enthalpies (of metal halides, carbonyls and RuO₄), all four methods put the way from the gaseous precursor to the film too far uphill, by a mean 1.6 to 1.9 eV a molecule (47% to 57% of the mean size). Their spread doesn't show this error, and how it's shared among the steps is unknown.", "A random 75 early fragments were searched again, about three times as hard and from another seed. In rev-vdW-DF2 that found a state over 0.1 eV lower (3% of a mean formation energy) in 6 of them, by at most 0.8 eV. The larger ones among them had had about 50 to 65 starts on PET-MAD, where later ones have 112."], "first_starts_that_became_something_else_on_PET-MAD": {"HfNCl* + H*": 67, "HfHNCl*": 21, "Hf(NH)Cl*": 20, "HfN* + HCl*": 1}, "outcome": "No minimum was found in which it stays whole. In rev-vdW-DF2 the lowest of its starts relaxed to HfHNCl*.", "run_times": ["a search for a fragment's poses with the learned potential PET-MAD (84 atoms): 1,437 s on 16 vCPUs (Intel Xeon).", "relaxations with a learned potential, and not DFT (84 atoms): 30 s on one shared H100.", "rev-vdW-DF2 relaxation of a slab, 5 runs (80 to 84 atoms): 41 to 1,237 s each on 16 vCPUs (AMD EPYC, Intel Xeon).", "rev-vdW-DF2 single point on a slab, with a search for lower electronic states, 2 runs (80 atoms): 50 to 641 s each on 16 vCPUs (AMD EPYC, Intel Xeon).", "r²SCAN+rVV10 single point on a slab, with a search for lower electronic states (80 atoms): 185 s on 16 vCPUs (AMD EPYC).", "optB88-vdW single point on a slab, with a search for lower electronic states (80 atoms): 68 s on 16 vCPUs (AMD EPYC).", "RPBE single point on a slab, with a search for lower electronic states (80 atoms): 60 s on 16 vCPUs (AMD EPYC)."]}